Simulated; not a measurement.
{"formula": "AgZn4Ga2", "space_group": "P1", "property": "orbital make-up of the electronic states", "method": {"name": "r²SCAN, with Löwdin's projections of the states", "program": "our DFT code", "known_error": "In our tests on 61 crystals, our DFT code and VASP agreed within 0.05 eV on a centre and 1 point on a share nine times in ten, but another choice of orbitals often changes a share by 10 to 60% of itself, and typically moves a centre by 0.1 eV, or by 0.3 for an early metal's d and 0.7 for a metal's p."}, "notes": ["Our DFT code projects the states on free atoms' orbitals, made orthogonal by Löwdin's method, and our own script averages over energy, so counts and shares are approximate.", "A shell's centre is the mean energy of the middle 80% of its filled states, over all its element's atoms, and its marks are the means around their 10% and 90% points. Its count includes its share of the bonds, so a formally empty shell has one too.", "In our tests against measurement (in arXiv:1505.05245 and arXiv:2007.11150), r²SCAN put the d states of Zn and Cd 1.6 to 3.2 eV too high.", "Energies are from the Fermi level, and states are counted down to −12 eV, or −17 for Zn 3d, Ga 4s and Ga 4p. A shell may have gaps between its marks, so its centre is a mean and needn't be a level. Weight in a distant band can pull a mark far out, and the centre too.", "Densities of states are of both spins, and are converged to about 5%, except beside narrow peaks and in dips. Those at the Fermi level are averaged over about 0.1 eV, so beside a steep edge they take in its tail."], "caution": "Some of these results are doubtful; see the notes after them.", "values": {"filled_shells": {"Ag 4d": {"electrons_per_atom": 9.8, "centre_eV": -5.43, "lower_mark_eV": -6.7, "upper_mark_eV": -4.4}, "Zn 3d": {"electrons_per_atom": 10.0, "centre_eV": -7.87, "lower_mark_eV": -8.4, "upper_mark_eV": -7.3}, "Ga 4s": {"electrons_per_atom": 1.5, "centre_eV": -6.37, "lower_mark_eV": -9.9, "upper_mark_eV": -1.9}, "Ga 4p": {"electrons_per_atom": 2.8, "centre_eV": -3.59, "lower_mark_eV": -8.2, "upper_mark_eV": -0.7}}, "states_at_the_fermi_level_per_eV_per_atom": 0.26, "mean_states_per_eV_per_atom_in_ranges_from_the_fermi_level": {"−1.5 to 0 eV": 0.29, "−0.3 to 0 eV": 0.26, "0 to 0.3 eV": 0.27, "0 to 1.5 eV": 0.29}, "shares_at_the_fermi_level_percent": {"Ga 4p": 41, "Ga 4s": 8, "Ag 4d": 2, "Zn 3d": 2, "the rest": 47}, "states_at_the_fermi_level_per_eV_per_atom_of_its_element": {"Ag 4d": 0.043, "Zn 3d": 0.008, "Ga 4s": 0.072, "Ga 4p": 0.37}}, "structure": {"cell": {"a": 5.037, "b": 7.333, "c": 7.533, "alpha": 116.27, "beta": 107.52, "gamma": 89.92}, "sites": [["Ag", "1a", 0, 0, 0], ["Ag", "1a", 0.4032, 0.3934, 0.7502], ["Zn", "1a", 0.0879, 0.6721, 0.6658], ["Zn", "1a", 0.1801, 0.3559, 0.364], ["Zn", "1a", 0.295, 0.3872, 0.069], ["Zn", "1a", 0.3996, 0.0451, 0.7925], ["Zn", "1a", 0.5117, 0.799, 0.0434], ["Zn", "1a", 0.4026, 0.0572, 0.3943], ["Zn", "1a", 0.595, 0.6879, 0.6692], ["Zn", "1a", 0.9525, 0.601, 0.9462], ["Ga", "1a", 0.2082, 0.7105, 0.3505], ["Ga", "1a", 0.6573, 0.2095, 0.2235], ["Ga", "1a", 0.7627, 0.8177, 0.4243], ["Ga", "1a", 0.8655, 0.1922, 0.7346]], "relaxed_in": "r²SCAN", "starting_structure": "a calculated one from the Alexandria database"}, "ground_state": {"method": "r²SCAN", "program": "our DFT code", "energy_above_hull_meV_per_atom": 102, "magnetic_order": "none"}, "notes_on_the_results": {"notes": ["Within 1.5 eV of the Fermi level the density of states, per eV and atom and averaged over about 0.1 eV, is highest (0.34) at +1.20 eV. Within 1.5 eV of the Fermi level it is lowest (0.25) at −0.05 eV.", "The rest of the states lies in shells that aren't named, such as most elements' outer s, or in no orbital, as between the atoms. At the Fermi level it is so large that the named shells are a poor description. Most metals' empty p shells aren't projected on, so their neighbours' counts and shares take in part of that weight.", "The remaining notes are on the crystal's structure and ground state.", "The crystal's relaxation moved far from the starting structure."]}, "run_times": {"this_property": ["Our DFT code, r²SCAN single point with density of states (14 atoms, 288 k-points, 1,540-point k-mesh for the density of states): 4.3 min on 16 vCPUs (Intel Xeon)."]}}